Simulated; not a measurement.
{"formula": "Sc2Mg2Zn15", "space_group": "R-3m", "property": "Bader charges", "method": {"name": "r²SCAN, with Bader's analysis of the density", "program": "our DFT code", "known_error": "In our tests on over 100 crystals, our DFT code's and VASP's mean charges of an element differed by 0.01 e in the median, and by about 0.3 e at most, in perchlorates, where our DFT code's match a calculation with all the electrons."}, "notes": ["Sites are numbered by element in the order of the structure's list, and are given only where an element's atoms differ by 0.05 e or more.", "A Bader charge is not an oxidation state: in a salt it's usually smaller, and in an alloy it also counts how the atoms share the space.", "Our own script averages the atoms' charges, and gives any maximum of the density on a bond between two like atoms of a non-metal or metalloid to those atoms.", "Electrons between the atoms, as in an electride, count as an atom's unless the density has a maximum there."], "values": {"mean_charges_e": {"Sc": 1.5, "Mg": 1.5, "Zn": -0.4}, "charges_of_unlike_sites_e": {"Zn1": -0.56, "Zn2": -0.34, "Zn3": -0.37}, "mean_basin_volumes_Å3": {"Sc": 13.3, "Mg": 6.2, "Zn": 17.0}, "electrons_outside_the_atoms_per_formula_unit": 0.05}, "structure": {"cell": {"a": 8.86, "c": 12.977}, "sites": [["Sc", "6c", 0, 0, 0.3441], ["Mg", "6c", 0, 0, 0.106], ["Zn", "9d", 0.5, 0, 0.5], ["Zn", "18f", 0.3019, 0, 0], ["Zn", "18h", 0.1599, 0.8401, 0.4839]], "relaxed_in": "r²SCAN", "starting_structure": "a calculated one from the Alexandria database"}, "ground_state": {"method": "r²SCAN", "program": "our DFT code", "energy_above_hull_meV_per_atom": 38, "magnetic_order": "none"}, "notes_on_the_results": {"notes": ["The density has maxima away from the nuclei, whose 0.05 electrons per formula unit belong to no atom."]}, "run_times": {"this_property": ["Our DFT code, r²SCAN single point with Bader charges (19 atoms, 400 k-points): 13 s on 16 vCPUs (AMD EPYC)."]}}